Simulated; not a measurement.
{"formula": "Ba2La4CuPtO10", "space_group": "Cmmm", "property": "phonon spectrum", "method": {"name": "harmonic phonons by finite displacements in r²SCAN", "program": "The DFT code for the forces and phonopy 4.13 for the interpolation, with our own scripts for the force constants and sums", "known_error": "In our tests of r²SCAN on magnetic insulators, mostly with a U, the highest optical frequency at Γ, without any longitudinal shift, was typically 1% from the measured one and at worst 35% (17 crystals), and the entropy, which lacks the spins' part, up to 22% too low (4)."}, "notes": ["The force constants are from frozen waves at 6 distinct wavevectors, on a superlattice that is at least 11 Å across.", "The LO–TO splitting is from Born charges and ε∞ found by perturbation theory with PBEsol+U, on the crystal as relaxed in PBEsol+U, with a U of 7 eV on Cu, so the longitudinal modes and the highest frequency are less sure than the rest.", "The sums over the modes are given whether or not the crystal survives to each temperature, and leave out anharmonicity, thermal expansion and the spins' part.", "An instability between the calculated wavevectors could be missed, as could a weak one to a uniform strain.", "The Debye temperature is that of a Debye spectrum with the same mean frequency, and can lie far from the usual one, which rests on the sound waves.", "The dispersion's lines are in the reciprocal axes of the conventional cell, and run from Γ up to the wave that doubles the primitive cell. A point with * is interpolated, which is least sure for the lowest branches, and can make a real mode imaginary. At ζ = 0 the longitudinal modes have their shift for that direction.", "Wavevectors q are in the reciprocal axes of the conventional cell.", "The values leave out spin–orbit coupling.", "The remaining notes are on the crystal's structure and ground state.", "r²SCAN binds monovalent Cu in oxides too weakly against divalent Cu and the metal, by about 0.1 eV for each Cu atom in our test against measurement. So it makes Cu₂O unstable against CuO and Cu, though the real one is stable.", "r²SCAN can choose the wrong magnetic order, or give one to a crystal that really has none."], "caution": "The crystal's structure or ground state is in some doubt; see the notes after the results.", "structure": {"cell": {"a": 9.699, "b": 9.761, "c": 5.899}, "sites": [["Ba", "4e", 0.25, 0.25, 0], ["La", "4h", 0.1725, 0, 0.5], ["La", "4j", 0, 0.3229, 0.5], ["Cu", "2a", 0, 0, 0], ["Pt", "2b", 0.5, 0, 0], ["O", "4f", 0.25, 0.25, 0.5], ["O", "8n", 0, 0.1374, 0.2391], ["O", "8o", 0.3561, 0, 0.2441]], "relaxed_in": "r²SCAN", "starting_structure": "a calculated one from the Materials Project"}, "values": {"has_imaginary_modes": false, "highest_frequency_cm-1": 703, "optical_frequencies_at_gamma_cm-1": [75, 78, 80, 80, 83, 85, 86, 95, 103, 108, 110, 111, 128, 130, 145, 147, 148, 155, 165, 175, 187, 192, 205, 206, 213, 215, 218, 231, 231, 232, 249, 283, 292, 299, 305, 320, 322, 331, 331, 336, 376, 391, 393, 403, 490, 546, 569, 601, 630, 647, 698], "frequencies_at_zone_boundary_cm-1": {"q = (0, 0, 1/2)": [52, 55, 56, 70, 73, 74, 74, 77, 92, 99, 107, 108, 112, 120, 134, 136, 141, 145, 151, 153, 160, 163, 168, 170, 170, 186, 202, 203, 223, 224, 235, 260, 269, 276, 276, 287, 304, 314, 319, 320, 330, 354, 361, 375, 402, 404, 471, 494, 552, 568, 582, 660, 677, 684], "q = (1/2, 1/2, 0)": [55, 58, 58, 61, 79, 84, 90, 92, 93, 97, 97, 109, 110, 119, 126, 128, 130, 134, 145, 146, 156, 160, 163, 168, 192, 195, 200, 202, 216, 216, 219, 234, 273, 275, 288, 299, 304, 306, 322, 338, 341, 348, 368, 380, 395, 402, 412, 490, 568, 569, 597, 647, 658, 696], "q = (1, 0, 0)": [58, 62, 70, 70, 83, 85, 89, 90, 96, 96, 99, 101, 103, 106, 112, 130, 131, 139, 142, 143, 158, 160, 161, 178, 180, 186, 188, 188, 190, 210, 211, 269, 280, 287, 298, 305, 308, 312, 317, 322, 328, 348, 366, 368, 379, 431, 448, 490, 537, 569, 612, 632, 647, 703], "q = (1/2, 1/2, 1/2)": [60, 65, 70, 70, 77, 77, 86, 89, 90, 103, 113, 115, 118, 118, 122, 136, 138, 145, 148, 158, 161, 165, 172, 180, 183, 194, 195, 210, 221, 221, 242, 252, 253, 260, 276, 310, 315, 318, 323, 335, 338, 355, 365, 366, 371, 399, 472, 491, 554, 569, 578, 637, 678, 684], "q = (1, 0, 1/2)": [63, 71, 72, 74, 75, 79, 80, 84, 97, 105, 109, 116, 119, 129, 130, 143, 143, 155, 158, 159, 163, 166, 173, 182, 192, 193, 198, 204, 206, 217, 224, 224, 264, 279, 298, 307, 311, 318, 319, 327, 342, 356, 357, 358, 371, 402, 464, 472, 568, 568, 576, 645, 676, 677]}, "dispersion_cm-1": {"(ζ, 0, 0)": {"ζ = 0": [0, 0, 0, 75, 78, 80, 83, 85, 85, 86, 95, 103, 107, 110, 111, 129, 145, 147, 148, 155, 164, 165, 181, 187, 192, 205, 206, 213, 215, 218, 231, 232, 249, 280, 283, 292, 305, 320, 322, 326, 331, 336, 375, 376, 391, 403, 424, 490, 546, 569, 601, 647, 668, 698], "ζ = 1/2*": [43, 45, 70, 70, 72, 77, 86, 89, 91, 102, 102, 104, 108, 108, 118, 135, 136, 136, 143, 152, 161, 165, 174, 181, 185, 185, 188, 197, 207, 217, 220, 246, 271, 282, 294, 307, 307, 310, 312, 321, 344, 346, 375, 378, 378, 403, 439, 490, 543, 568, 606, 647, 660, 700], "ζ = 1": [58, 62, 70, 70, 83, 85, 89, 90, 96, 96, 99, 101, 103, 106, 112, 130, 131, 139, 142, 143, 158, 160, 161, 178, 180, 186, 188, 188, 190, 210, 211, 269, 280, 287, 298, 305, 308, 312, 317, 322, 328, 348, 366, 368, 379, 431, 448, 490, 537, 569, 612, 632, 647, 703]}, "(0, ζ, 0)": {"ζ = 0": [0, 0, 0, 76, 78, 80, 80, 83, 86, 87, 103, 107, 110, 111, 112, 128, 130, 145, 147, 148, 163, 165, 175, 191, 192, 205, 206, 213, 215, 231, 231, 232, 249, 265, 283, 299, 305, 320, 322, 328, 331, 331, 376, 387, 393, 403, 405, 490, 569, 583, 601, 630, 647, 698], "ζ = 1/2*": [36, 42, 68, 73, 76, 81, 83, 85, 98, 100, 101, 106, 110, 110, 124, 128, 130, 133, 145, 147, 150, 160, 170, 173, 176, 193, 194, 211, 211, 219, 221, 238, 268, 284, 286, 303, 311, 314, 315, 321, 343, 345, 373, 377, 380, 410, 427, 490, 568, 569, 605, 632, 647, 701], "ζ = 1": [58, 62, 70, 70, 83, 85, 89, 90, 96, 96, 99, 101, 103, 106, 112, 130, 131, 139, 142, 143, 158, 160, 161, 178, 180, 186, 188, 188, 190, 210, 211, 269, 280, 287, 298, 305, 308, 312, 317, 322, 328, 348, 366, 368, 379, 431, 448, 490, 537, 569, 612, 632, 647, 703]}, "(0, 0, ζ)": {"ζ = 0": [0, 0, 0, 75, 78, 80, 80, 83, 85, 95, 103, 107, 110, 111, 115, 128, 130, 146, 147, 148, 155, 165, 175, 187, 192, 205, 209, 213, 215, 218, 231, 231, 232, 273, 283, 292, 299, 313, 322, 331, 331, 336, 370, 376, 391, 393, 403, 508, 546, 601, 630, 639, 647, 698], "ζ = 1/4*": [31, 40, 67, 73, 74, 77, 77, 81, 81, 93, 106, 110, 113, 116, 118, 125, 139, 144, 152, 157, 162, 163, 167, 173, 182, 193, 201, 211, 211, 223, 231, 257, 260, 266, 278, 288, 302, 315, 322, 330, 332, 340, 365, 373, 397, 402, 427, 526, 529, 592, 595, 648, 669, 693], "ζ = 1/2": [52, 55, 56, 70, 73, 74, 74, 77, 92, 99, 107, 108, 112, 120, 134, 136, 141, 145, 151, 153, 160, 163, 168, 170, 170, 186, 202, 203, 223, 224, 235, 260, 269, 276, 276, 287, 304, 314, 319, 320, 330, 354, 361, 375, 402, 404, 471, 494, 552, 568, 582, 660, 677, 684]}}, "density_of_states": {"bin_width_cm-1": 40, "percent_of_modes": [0, 10, 15, 13, 11, 9, 5, 8, 8, 5, 3, 1, 2, 2, 3, 2, 2, 2]}, "mean_frequency_cm-1": 253, "mean_frequency_by_element_cm-1": {"Ba": 85, "La": 142, "Cu": 222, "Pt": 154, "O": 344}, "debye_temperature_of_the_mean_frequency_K": 485, "widest_gap_cm-1": 0, "zero_point_energy_meV_per_atom": 47.0, "vibrational_free_energy_meV_per_atom": {"50 K": 47, "100 K": 44, "200 K": 29, "298 K": 5, "600 K": -109, "1000 K": -318}, "vibrational_entropy_J_per_K_mol_atoms": {"50 K": 2.7, "100 K": 8.8, "200 K": 19.5, "298 K": 27.6, "600 K": 43.6, "1000 K": 56.0}, "isochoric_heat_capacity_J_per_K_mol_atoms": {"50 K": 5.6, "100 K": 12.1, "200 K": 18.7, "298 K": 21.4, "600 K": 23.9, "1000 K": 24.6}, "isochoric_specific_heat_at_298_K_J_per_g_K": 0.309, "mean_on_site_force_constant_N_per_m": {"Ba": 70, "La": 198, "Cu": 226, "Pt": 437, "O": 137}, "rms_displacement_along_one_axis_at_298_K_Å": {"Ba": 0.099, "La": 0.07, "Cu": 0.07, "Pt": 0.062, "O": 0.099}, "rms_displacement_along_one_axis_at_0_K_Å": {"Ba": 0.04, "La": 0.032, "Cu": 0.038, "Pt": 0.028, "O": 0.063}, "rms_displacement_by_axis_at_298_K_Å": {"Ba": {"a": 0.103, "b": 0.098, "c": 0.096}, "La": {"a": 0.066, "b": 0.068, "c": 0.075}, "Cu": {"a": 0.078, "b": 0.069, "c": 0.061}, "Pt": {"a": 0.06, "b": 0.071, "c": 0.055}, "O": {"a": 0.103, "b": 0.101, "c": 0.093}}}, "ground_state": {"method": "r²SCAN", "program": "dft", "energy_above_hull_meV_per_atom": 1, "magnetic_order": "ferromagnetic", "kind_of_order_is_decided_in_this_method": false}, "notes_on_the_results": {"notes": ["The optical frequencies at Γ are without the shift of the longitudinal modes, which takes none above the highest.", "The zone's boundary is listed only where a wave doubles the cell. The softest mode there has 68% of its kinetic energy on Ba and 27% on La. Ba moves furthest.", "The spectrum has no gap wider than 6 cm⁻¹.", "The forces are those of its calculated ferromagnetic order at 0 K.", "The remaining notes are on the crystal's structure and ground state.", "The magnetic order is undecided, since the lowest states are too close to rank with confidence.", "The gap depends on the order: in r²SCAN and on the same k-points, another state, with opposed spins and no net moment, has a gap that is 0.05 eV wider.", "Without a U, the gap in r²SCAN of a compound with moments on an open d shell can be several times too narrow."]}, "run_times": {"this_property": ["r²SCAN single point, 82 runs (spin-polarised): from 20 s (18 atoms, 128 k-points) to 1.9 min (36 atoms, 64 k-points) on 16 vCPUs (AMD EPYC), summing to 1.7 h.", "PBEsol+U single point, 5 runs (18 atoms, spin-polarised): from 10 s (24 k-points, light settings) to 37 s (144 k-points) on 4 vCPUs (AMD EPYC), summing to 91 s.", "PBEsol+U search for the lowest filling of the orbitals, 2 runs (18 atoms, 3×3×3 k-mesh, spin-polarised, light settings): 12 to 13 s each on 4 vCPUs (AMD EPYC).", "PBEsol+U relaxation (18 atoms, 32 k-points, spin-polarised, 6 steps): 34 s on 4 vCPUs (AMD EPYC).", "PBEsol+U single point with band energies, 2 runs (18 atoms, 144 k-points, spin-polarised): 19 s (bands at 43 k-points) and 26 s (bands at 55 k-points) on 16 vCPUs (AMD EPYC).", "PBEsol+U DFPT permittivity and Born charges with their ground state (18 atoms, 96 k-points, further k-points of its own for the field's response, spin-polarised): 62 s on 16 vCPUs (AMD EPYC).", "phonopy, phonon spectrum and thermal properties from given force constants (18 atoms): 7 s on 4 vCPUs (Intel Xeon).", "phonopy, phonon density of states from given force constants (18 atoms): 3 s on 4 vCPUs (Intel Xeon).", "phonopy, phonon dispersion from given force constants (18 atoms): 3 s on 4 vCPUs (Intel Xeon).", "Together these used 28 vCPU-hours."]}}